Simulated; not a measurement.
{"formula": "Mg3Rh2Au", "space_group": "P4/mmm", "property": "relaxed structure and formation energy", "method": {"name": "r²SCAN", "program": "dft", "known_error": "On alloys and other crystals with few anions or none in our tests, it missed measured formation enthalpies by 0.05 eV per atom and volumes by 1.5% on average. Its competing phases and elements may have used any of our builds. Put on one zero, their energies agreed within 0.13 meV per atom in nine of ten, but about one magnetic run in fifty ended in another state."}, "notes": ["A learned potential took the relaxation's first steps, and DFT finished it. No distortion of lower symmetry was looked for, except any that an order of spins or orbitals brings, so the crystal may be unstable against one.", "The values with spin–orbit coupling rest on a further run, with no atom moved. All the others leave it out.", "The hull is built from a list of measured and predicted phases of these elements, in the same method. Most of those were relaxed by a learned potential and then loosely by DFT, which in a few left the potential's cell as it was.", "In our tests the cohesive energies of 22 transition metals missed by 0.4 eV per atom on average, and a compound carries its elements' errors in proportion.", "The states at the Fermi level are averaged over about 0.1 eV.", "A label such as Mg1 counts that element's sites, in the structure's order.", "The formation energy is relative to hcp Mg, fcc Rh and fcc Au."], "values": {"formation_energy_eV_per_atom": -0.556, "energy_above_hull_meV_per_atom": 20, "cohesive_energy_eV_per_atom": 3.8, "band_gap_eV": 0.0, "states_at_fermi_level_per_eV_per_atom": 0.31, "unenhanced_sommerfeld_coefficient_mJ_per_K2_per_mol_of_atoms": 0.73, "density_g_per_cm3": 8.48, "volume_Å3_per_atom": 15.53, "magnetic_order": "none", "formation_energy_with_spin_orbit_eV_per_atom": -0.559, "band_gap_with_spin_orbit_eV": 0.0, "states_at_fermi_level_with_spin_orbit_per_eV_per_atom": 0.3, "dimensions_of_bonding": 3, "is_polar": false, "nearest_neighbours_Å": {"Mg–Rh": 2.66, "Mg–Au": 2.8}, "neighbours": {"Mg1": "8 Rh at 2.71 Å and 6 Mg (2 at 2.92 and 4 at 3.19 Å)", "Mg2": "4 Rh at 2.66 Å, 4 Au at 2.80 Å and 5 Mg (1 at 2.92 and 4 at 3.19 Å)", "Rh": "8 Mg (4 at 2.66 and 4 at 2.71 Å), 1 Rh at 3.02 Å and 1 Au at 3.08 Å", "Au": "8 Mg at 2.80 Å, 2 Rh at 3.08 Å and 4 Au at 3.19 Å"}, "lowest_mixture_of_other_formulas": [{"formula": "Mg4Rh3Au", "space_group": "R-3m", "share_of_atoms": 0.667, "formation_energy_eV_per_atom": -0.549, "structure_is_from": "Alexandria"}, {"formula": "Mg2RhAu", "space_group": "P4/mmm", "share_of_atoms": 0.333, "formation_energy_eV_per_atom": -0.59, "structure_is_from": "OQMD"}], "energy_above_that_mixture_meV_per_atom": 7}, "structure": {"cell": {"a": 3.186, "c": 9.181}, "sites": [["Mg", "1a", 0, 0, 0], ["Mg", "2g", 0, 0, 0.318], ["Rh", "2h", 0.5, 0.5, 0.1646], ["Au", "1d", 0.5, 0.5, 0.5]], "relaxed_in": "r²SCAN", "before_relaxation": {"source": "a calculated one from the Open Quantum Materials Database", "space_group": "P4/mmm", "cell": {"a": 3.205, "c": 9.267}, "sites": [["Mg", "1a", 0, 0, 0], ["Mg", "2g", 0, 0, 0.3168], ["Rh", "2h", 0.5, 0.5, 0.1642], ["Au", "1d", 0.5, 0.5, 0.5]]}}, "notes_on_the_results": {"notes": ["The crystal lies 20 meV per atom above another structure of this formula, one from Alexandria in space group Cmmm. That structure has a formation energy of −0.576 eV per atom and 15.4 Å³ per atom, and is listed with 6 atoms in its primitive cell. On its own mesh of k-points, that structure's gap is zero in r²SCAN.", "No lower state came from starting with parallel spins."]}, "run_times": {"relaxation_and_ground_state": ["The learned potential PET-MAD, first guess at the structure, which DFT may not use (6 atoms): 7 s on 4 vCPUs (AMD EPYC).", "r²SCAN single point, 5 runs (6 atoms): from 6 s (324 k-points, light settings) to 12 s (968 k-points) on 4 vCPUs (AMD EPYC), summing to 42 s.", "r²SCAN relaxation (6 atoms, 392 k-points, 4 steps): 10 s on 4 vCPUs (AMD EPYC).", "r²SCAN single point with band energies (6 atoms, 432 k-points, bands at 234 k-points): 16 s on 4 vCPUs (AMD EPYC).", "r²SCAN single point with density of states (6 atoms, 200 k-points, 1,600-point k-mesh for the density of states): 11 s on 4 vCPUs (AMD EPYC).", "r²SCAN+SOC single point with density of states (6 atoms, 200 k-points, 1,600-point k-mesh for the density of states): 15 s on 16 vCPUs (AMD EPYC).", "Together these used 9.7 vCPU-minutes."]}}